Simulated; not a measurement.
{"material": "amorphous Hf₆₂Ti₂₇Zr₁₁ oxide", "family": "amorphous high-κ oxides", "design": {"base": "Hf", "second": "Zr", "second_percent": 11, "third": "Ti", "third_percent": 27, "fourth": null, "fourth_percent": 0, "nitrogen": 0}, "nominal_atomic_percent": {"Hf": 20.67, "O": 66.67, "Ti": 9.0, "Zr": 3.67}, "method": "One cell of this glass, which learned potentials quenched from the melt and DFT then relaxed. One cell's values scatter about the glass's. Springs kept the hot anions from pairing. So fast a quench leaves more disorder than a real glass has, and the composition may really crystallise or unmix. VASP then calculated the cells in r²SCAN+rVV10 at one k-point, without spin. A cell counts as relaxed if no force is over 0.15 eV/Å. A learned potential proposes how the ions follow a strain or a field, and directions in which it slides are pinned. That can leave one cell's modulus a fifth too high. The moduli are Voigt's averages, an upper bound. Neighbours are counted within 1.32 times the cation's usual distance to its three nearest anions, and their means are over the cations. The mean bond length averages each kind of bond's median. The formation energy is from the elements' crystals and molecules, whose runs had their own cutoff and k-meshes, with no correction. The electrons' responses are plain r²SCAN's. The spectrum is of independent electrons on a finer mesh, with the empty bands raised by HSE06's shift. Tauc's line is fitted where α is 30,000 to 200,000 per cm, and no gap is given where it ends well below the cells' lowest transitions. The index is at 633 nm, from ε∞ in a finite field, with that spectrum's dispersion.", "check_against_measurements": {"summary": "Against measurements on dense films and bulk glasses of oxides and oxynitrides, this method's mean error, and its root-mean-square error in a change, were: density 1% low and 5% (45 cases); Young's modulus 18% low and 21% (29 cases); index 1% high and 3% (34 cases); dielectric constant κ 3% low and 37% (76 cases); Tauc gap 13% low and 23% (31 cases, and 1 with no value). Over amorphous materials of all sorts, they were 1% high and 2% for 50 bond lengths, and 1% high and 13% for 53 coordination numbers. No formation energy or thermal conductivity was compared.", "properties": {"density": {"bar": "met", "least_change_taken_as_resolved": "12%"}, "Young's modulus": {"bar": "missed, with an error in a change of 21% (23% among films), against a bar of 11% and 64% for predicting no change", "least_change_taken_as_resolved": "26%"}, "refractive index": {"bar": "missed, with an error in a change of 4.1% among films, against a bar of 3.5% and 19% for predicting no change", "least_change_taken_as_resolved": "7%"}, "dielectric constant κ": {"bar": "missed, with an error in a change of 37% (45% among films), against a bar of 15% and 90% for predicting no change", "least_change_taken_as_resolved": "57%"}, "Tauc gap": {"bar": "missed, with an error in a change of 23%, against a bar of 9% and 39% for predicting no change", "least_change_taken_as_resolved": "26%"}, "mean bond length": {"bar": "missed, with an error in a change of 2.7% among films, against a bar of 2% and 22% for predicting no change", "least_change_taken_as_resolved": "4%"}, "mean coordination number": {"bar": "missed, with an error in a change of 13% (15% among films), against a bar of 10% and 69% for predicting no change", "least_change_taken_as_resolved": "17%"}}}, "atoms_in_the_cell": {"Hf": 20, "O": 66, "Ti": 9, "Zr": 4}, "density_g_per_cm3": 7.53, "youngs_modulus_gpa": 146.292, "mean_coordination": 6.212, "mean_bond_length_angstrom": 2.067, "formation_energy_ev_per_atom": -3.619, "static_dielectric_constant": 21.442, "refractive_index": 2.173, "tauc_gap_ev": 4.394, "bulk_modulus_gpa": 118.156, "shear_modulus_gpa": 56.543, "electronic_dielectric_constant": 4.544, "hse06_gap_between_levels_at_gamma_ev": 4.606, "failures": [], "structure_from_the_learned_potential": {"cubic_cell_side_angstrom": 10.619, "positions_angstrom": {"Hf": [[9.418, 5.477, 10.112], [9.912, 10.196, 1.065], [4.702, 2.676, 0.642], [1.5, 6.07, 5.497], [8.673, 1.926, 5.478], [1.404, 8.464, 10.069], [9.562, 9.583, 4.354], [6.37, 7.711, 6.082], [8.197, 2.381, 0.168], [9.944, 5.091, 2.606], [4.716, 9.259, 0.827], [2.567, 4.1, 2.962], [6.69, 0.663, 2.586], [8.966, 5.382, 5.826], [2.078, 9.418, 5.944], [7.416, 7.782, 2.949], [3.364, 0.887, 3.136], [2.031, 7.83, 2.77], [10.383, 0.332, 7.986], [9.718, 7.642, 7.724]], "O": [[0.031, 7.167, 9.454], [5.832, 4.795, 3.634], [3.242, 2.123, 9.975], [2.264, 6.135, 7.253], [2.819, 7.531, 4.707], [5.048, 6.091, 6.094], [1.667, 0.539, 7.059], [4.797, 0.702, 1.422], [8.614, 9.331, 7.986], [0.93, 1.939, 9.04], [8.686, 8.932, 10.599], [10.36, 7.112, 5.853], [8.671, 0.952, 9.218], [1.852, 2.256, 3.895], [2.391, 7.121, 0.723], [8.406, 3.675, 9.221], [3.117, 4.776, 4.872], [10.17, 1.81, 0.846], [9.732, 0.16, 5.946], [2.926, 4.113, 0.812], [4.665, 2.963, 7.277], [1.938, 1.419, 1.536], [8.592, 4.187, 1.206], [10.017, 6.335, 1.196], [0.344, 10.154, 9.872], [2.243, 3.603, 7.454], [0.905, 9.002, 4.26], [0.18, 4.497, 5.791], [0.633, 8.977, 7.516], [7.151, 6.312, 1.704], [5.707, 7.483, 4.12], [5.091, 7.294, 0.334], [3.593, 6.013, 2.589], [6.708, 2.599, 1.795], [3.894, 5.704, 9.335], [8.573, 5.829, 3.894], [1.064, 5.949, 3.365], [3.337, 0.101, 5.073], [9.572, 2.897, 3.837], [5.736, 7.763, 8.153], [5.324, 1.023, 4.081], [7.928, 6.774, 6.837], [5.905, 9.808, 9.81], [9.861, 2.227, 7.127], [5.978, 4.948, 8.276], [4.056, 2.806, 2.651], [9.025, 8.87, 2.523], [5.444, 4.646, 0.7], [3.341, 9.279, 9.799], [0.458, 4.2, 9.963], [6.214, 2.328, 9.828], [5.825, 9.608, 6.268], [7.741, 6.53, 9.657], [3.393, 8.614, 7.186], [0.844, 8.878, 1.37], [7.944, 0.478, 0.992], [4.432, 0.456, 7.692], [9.745, 5.465, 7.932], [7.882, 3.756, 6.209], [7.949, 8.435, 4.853], [6.282, 9.286, 2.175], [3.342, 9.395, 2.393], [0.768, 3.73, 1.997], [6.867, 1.487, 6.516], [10.399, 0.316, 2.984], [8.022, 0.555, 4.059]], "Ti": [[6.006, 6.443, 9.426], [6.72, 4.632, 2.04], [0.313, 2.028, 2.849], [3.703, 5.847, 0.506], [4.547, 9.307, 8.311], [7.773, 9.945, 9.551], [4.597, 5.985, 4.246], [1.374, 2.625, 0.174], [5.294, 0.623, 5.931]], "Zr": [[2.925, 1.809, 8.023], [3.915, 4.957, 7.402], [0.278, 3.753, 7.904], [6.725, 3.116, 7.97]]}}, "structure_relaxed_by_dft": {"cubic_cell_side_angstrom": 10.613, "positions_angstrom": {"Hf": [[9.425, 5.48, 10.117], [9.91, 10.196, 1.059], [4.706, 2.667, 0.65], [1.486, 6.058, 5.49], [8.673, 1.916, 5.476], [1.401, 8.461, 10.049], [9.552, 9.57, 4.349], [6.364, 7.728, 6.073], [8.201, 2.387, 0.18], [9.94, 5.078, 2.609], [4.713, 9.255, 0.829], [2.583, 4.086, 2.969], [6.685, 0.65, 2.578], [8.95, 5.388, 5.823], [2.068, 9.404, 5.946], [7.421, 7.761, 2.942], [3.36, 0.868, 3.137], [2.011, 7.819, 2.752], [10.373, 0.325, 7.987], [9.7, 7.632, 7.727]], "O": [[0.014, 7.168, 9.462], [5.793, 4.806, 3.623], [3.244, 2.131, 9.97], [2.255, 6.132, 7.255], [2.818, 7.511, 4.7], [5.041, 6.109, 6.092], [1.663, 0.527, 7.068], [4.8, 0.693, 1.42], [8.619, 9.343, 7.971], [0.927, 1.941, 9.038], [8.677, 8.941, 10.582], [10.344, 7.106, 5.849], [8.679, 0.953, 9.23], [1.857, 2.248, 3.896], [2.393, 7.127, 0.707], [8.422, 3.671, 9.215], [3.11, 4.777, 4.878], [10.174, 1.817, 0.853], [9.745, 0.155, 5.936], [2.921, 4.097, 0.824], [4.671, 2.956, 7.266], [1.939, 1.417, 1.536], [8.603, 4.184, 1.206], [10.016, 6.341, 1.212], [0.35, 10.155, 9.87], [2.241, 3.6, 7.44], [0.909, 8.982, 4.25], [0.169, 4.489, 5.788], [0.644, 8.954, 7.529], [7.16, 6.301, 1.669], [5.7, 7.493, 4.114], [5.09, 7.286, 0.326], [3.573, 6.012, 2.582], [6.706, 2.601, 1.804], [3.879, 5.679, 9.335], [8.548, 5.829, 3.881], [1.053, 5.945, 3.374], [3.316, 0.102, 5.07], [9.564, 2.896, 3.836], [5.74, 7.765, 8.152], [5.315, 1.001, 4.078], [7.912, 6.776, 6.832], [5.889, 9.81, 9.81], [9.848, 2.214, 7.13], [5.978, 4.952, 8.276], [4.062, 2.787, 2.653], [9.015, 8.866, 2.514], [5.431, 4.64, 0.718], [3.335, 9.273, 9.79], [0.465, 4.206, 9.964], [6.226, 2.334, 9.836], [5.831, 9.625, 6.275], [7.768, 6.551, 9.612], [3.41, 8.61, 7.164], [0.838, 8.866, 1.358], [7.951, 0.487, 1.003], [4.435, 0.459, 7.691], [9.742, 5.467, 7.926], [7.887, 3.748, 6.205], [7.944, 8.424, 4.846], [6.281, 9.268, 2.164], [3.341, 9.382, 2.397], [0.776, 3.726, 2.009], [6.872, 1.487, 6.514], [10.408, 0.31, 2.979], [8.021, 0.551, 4.055]], "Ti": [[6.028, 6.454, 9.42], [6.71, 4.634, 2.057], [0.314, 2.025, 2.857], [3.701, 5.841, 0.507], [4.545, 9.309, 8.309], [7.76, 9.95, 9.53], [4.566, 6.023, 4.252], [1.383, 2.634, 0.175], [5.295, 0.645, 5.931]], "Zr": [[2.918, 1.807, 8.019], [3.906, 4.959, 7.389], [0.27, 3.746, 7.893], [6.728, 3.121, 7.968]]}}, "run_times": ["melt and quench on the learned potential PET-MAD-S 1.6 (with VASP's single points, to correct its pressure), 6 runs (99 to 102 atoms): 8,288 to 10,607 s each on 4 vCPUs (AMD EPYC).", "r²SCAN+rVV10 relaxation in VASP, 6 runs (99 to 102 atoms): 443 to 5,661 s each on 16 vCPUs (AMD EPYC, Intel Xeon).", "r²SCAN response to a field in VASP, 3 runs (99 to 102 atoms): 1,072 to 2,209 s each on 16 vCPUs (AMD EPYC, Intel Xeon).", "r²SCAN+rVV10 force constants in VASP, 3 runs (99 to 102 atoms): 904 to 1,883 s each on 16 vCPUs (AMD EPYC).", "r²SCAN+rVV10 elastic constants in VASP, 5 runs (99 to 102 atoms): 1,146 to 2,535 s each on 16 vCPUs (AMD EPYC).", "HSE06 levels in VASP, 3 runs (99 to 102 atoms): 273 to 310 s each on 16 vCPUs (AMD EPYC).", "r²SCAN optical spectrum in VASP, 3 runs (99 to 102 atoms): 666 to 1,001 s each on 16 vCPUs (AMD EPYC, Intel Xeon)."]}